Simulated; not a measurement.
{"formula": "Al4C3", "space_group": "R-3m", "property": "point defect", "of": {"defect": "interstitial Al"}, "method": {"name": "HSE06 supercell at one k-point, with the atoms held where r²SCAN left them after a search in PBEsol, and corrected for its size", "program": "VASP 6.6.1, with our DFT code for the band gap and the permittivities, and pydefect 0.10.1 for the correction", "known_error": "This sort of defect wasn't checked systematically, but donors' levels deeper than 0.1 eV were 0.3 eV from measured ones on average, and anion vacancies' 0.5 eV."}, "notes": ["Charges from +3 to +1 were calculated, in a supercell of 63 atoms whose images lie 9.8 Å apart. There, at one k-point, VASP relaxed seven defect structures with PBEsol, and then, with r²SCAN, the best at each charge that the defect held. A relaxation stops, often at its first step in the second functional, once it is predicted to gain under 4 meV more in the first or 8 meV in the second, and that gain is counted. One that runs out of steps may have up to 50 meV left. The size correction (after Kumagai and Oba) uses a static permittivity of 15.3 to 17.1 by axis.", "Each charge's spin was chosen in PBEsol, at a k-point that splits degenerate levels, so a higher one may be the true one. Only a few of its possible places were calculated, so a lower one may have been missed. Only the nearest neighbours are listed, so longer bonds may be left out.", "A shallow level's depth isn't the hybrid's own, since the model takes its mass and permittivity from the study in r²SCAN.", "The remaining notes are on the crystal's structure and ground state.", "The gap in r²SCAN is typically 20 to 30% too narrow, by our tests."], "caution": "Some of these results are doubtful; see the notes after them.", "structure": {"cell": {"a": 3.337, "c": 24.948}, "sites": [["Al", "6c", 0, 0, 0.1301], ["Al", "6c", 0, 0, 0.2935], ["C", "3a", 0, 0, 0], ["C", "6c", 0, 0, 0.2168]], "relaxed_in": "r²SCAN", "starting_structure": "a measured one from the Crystallography Open Database"}, "values": {"host_band_gap_eV": 2.16, "stable_charges": [3, 2, 1, 0], "further_charges_may_be_stable": true, "transition_levels": [{"charges": "+3/+2", "above_valence_band_eV": 1.02, "below_conduction_band_eV": 1.14}, {"charges": "+2/+1", "above_valence_band_eV": 1.49, "below_conduction_band_eV": 0.67}, {"charges": "+1/0", "above_valence_band_eV": 2.14, "below_conduction_band_eV": 0.02, "kind": "shallow donor"}]}, "ground_state": {"method": "r²SCAN", "program": "our DFT code", "energy_above_hull_meV_per_atom": 0, "magnetic_order": "none"}, "notes_on_the_results": {"notes": ["VASP then ran HSE06 on three of the defect's structures and on the perfect cell, with the atoms held. Those are the states that were stable in r²SCAN or might become so, and the hybrid hasn't tested any other charge. The valence-band top is the perfect cell's highest level, moved by r²SCAN's step from its k-point to the true top, and the gap of 2.2 eV is HSE06's by our DFT code.", "As the Fermi level rises through the gap, the defect's charge goes from +3 to +2, then +1, then 0. (+3/+2) lies 1.02 eV above the valence-band top and 1.14 eV below the conduction-band bottom. (+2/+1) lies 1.49 eV above the valence-band top and 0.67 eV below the conduction-band bottom. (+1/0) is shallow: no supercell had that charge, and a hydrogen-like model with a calculated band mass of 0.36 free-electron masses binds it by roughly 0.019 eV. No negative state was found to be stable in the gap.", "Counting from the valence-band top, the study from r²SCAN's energies, in the same gap, has (+3/+2) at 1.01 eV; (+2/+1) at 1.57 eV; (+1/0) shallow, about 0.019 eV from its own band's edge by a hydrogen-like model.", "At a charge of +3, it has 3 C at 1.95 Å. At a charge of +2, with one unpaired electron and 37% of the atoms' spin on one Al, it has 3 C at 1.96 Å. At a charge of +1, it has 3 C at 1.97 Å.", "No run was made at a charge of 0, so a deeper state there isn't ruled out. No run was made at a negative charge, since the search stops where PBEsol shows no level of the defect's own for more electrons, so such a state isn't ruled out. No search was made for a distortion that traps its electron on the host's atoms, and one so light is taken to stay free."]}, "run_times": {"this_property": ["Our DFT code, r²SCAN single point (7 atoms, 121 k-points): 3 s on 4 vCPUs (AMD EPYC).", "Our DFT code, HSE06 single point with band energies (7 atoms, 121 k-points, bands at 3 k-points): 17 s on 16 vCPUs (AMD EPYC).", "Our DFT code, r²SCAN single point with band energies (7 atoms, 432 k-points, bands at 4 k-points): 2 s on 4 vCPUs (AMD EPYC).", "Our DFT code, r²SCAN DFPT Γ-point phonons, permittivity and Born charges with their ground state (7 atoms, 256 k-points, 256-point k-mesh for the field's response in a reduced basis): 94 s on 16 vCPUs (Intel Xeon).", "pydefect, finite-size charge corrections, 13 runs: 2 to 3 s each on 4 vCPUs, summing to 32 s.", "Its runs, timed or not, include those on the perfect crystal, and the semilocal search for the defect's structures."]}}